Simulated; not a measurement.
{"material": "amorphous SiO₂/largely crystalline HfO₂ with an oxide layer of 50% Lu and 50% Nb, at 3.6×10¹⁴ cations/cm²", "family": "thinner and thicker dipole layers between amorphous silica and largely crystalline hafnia", "design": {"dopant": "Lu", "codopant": "Nb", "share": 50, "cations": 4}, "added_cations_1e14_per_cm2": {"Lu": 1.81, "Nb": 1.81}, "method": "Learned potentials made this structure. NEP89 quenched the two films, and PET-MAD relaxed them, and then, with every mass set to 25 u, melted the middle of the stack at 5000 K, held it at 3200 K for 4.5 ps, cooled it to 1400 K in 9 ps and then to 100 K, and relaxed it. r²SCAN at 500 eV (PAW, Γ point, dipole correction) then relaxed it for up to 12 steps, towards 0.12 eV/Å. Atoms tagged 0 stayed where the potentials put them, and those tagged 2 moved as one body. The undoped stacks' and crystalline oxides' values were calculated beforehand in the DFT code, with the same PAW files. A threshold shift is the vacuum step of a blank, which is the same stack with a layer of HfO₂, less this stack's. The blank's layer has as many cations as this one. What HSE06 adds to the blank is taken from a blank with eight. No cell was tested for whether bonds still join the silica to the hafnia.", "check_against_measurements": "At this dose the method failed its check. With La, Al and Y, mean shifts from the blank were 0.165 V off, where predicting no shift gives 0.166, though the three came out in the measured order. From the stack with no layer, which wasn't the check's zero, they were 0.05 V off. The measured values were interpolated or scaled from other doses, and the other elements and quantities are unchecked at this one. No measured shift was compared for Lu. No measured shift was compared for Nb.", "limits": "There is no silicon channel, gate metal or fixed charge, and the layer was put at the interface by hand. The potentials have no explicit long-range electrostatics. PET-MAD's energies favour large dipoles more than r²SCAN's do, so it probably exaggerates differences between layers. The slab's free faces can set its gap. The melt's height is fixed by an assumed volume for each oxide, which the added thickness mostly repeats.", "note": "This is one small glass. Its step scatters from glass to glass by 0.6 to 1.2 V, depending on the layer, so only the mean of many is a prediction. A state's shares are as the DFT code divides it among the atoms, and another division would give other shares.", "zero_of_the_shifts": "The blank only adds HfO₂ to HfO₂, which should shift nothing, yet its vacuum step lies 0.21 ± 0.05 V from that of the stack with no layer, for an unknown cause. So the zero of these shifts is unsure by about that much, and those from the blank were mostly more negative than the measured ones. This layer's mean shift is negative from the blank and positive from the stack with no layer, so the calculation doesn't show which way it moves a threshold.", "threshold_shift_of_all_cells_V": {"mean": -0.045, "standard_error": 0.076, "cells": 127, "mean_from_the_stack_with_no_layer": 0.175}, "r2SCAN": {"vacuum_step_hafnia_less_silica_eV": -1.2, "slab_gap_eV": 3.398, "highest_filled_state_shares": {"Si": 0.0, "O": 0.96, "Hf": 0.04, "Nb": 0.0, "Lu": 0.0}, "lowest_empty_state_shares": {"Si": 0.0, "O": 0.32, "Hf": 0.06, "Nb": 0.6, "Lu": 0.01}, "threshold_shift_V": -0.74, "largest_force_left_eV_per_angstrom": 0.16, "dopants": {"Lu": {"effective_coordination_number": 5.06, "oxygen_bond_angstrom": 2.246, "share_of_its_oxygens_on_Si": 0.58, "share_of_its_oxygens_on_Hf": 0.67}, "Nb": {"effective_coordination_number": 4.97, "oxygen_bond_angstrom": 1.951, "share_of_its_oxygens_on_Si": 0.45, "share_of_its_oxygens_on_Hf": 0.64}}, "Si_O_Si_bridges": 39, "oxygens_on_one_Si": 18, "O_O_bonds": 0}, "structure_from_the_learned_potentials": {"cell_angstrom": [10.5, 10.5, 28.0], "elements": "Si O O Si O O O O O O O O O O Si O O O O Si O Si O Si O O O Si O O Si O Si Si O O O O O Si O O Si Si Si Si Si O O O O O O Si Si O O O Si Si Si Si O O O O O O Si Si O O O O O Hf O O Hf Hf O O O Hf Hf O Hf O Hf O O Hf O O O O O O O O O O Hf Hf O Hf O Hf Hf Hf O O Hf O O O O O O O O Hf O O O O O O Hf O O Hf O Hf Hf O Hf O Hf Hf Hf O O O O O O Nb O Lu O Lu O Nb O O", "tags": "011000001100101101111111010100100110011011101011111001101100001100000110122221121212221222111222221221211121111121112211121121211222111122212122111111111111", "positions_angstrom": [[5.218, 5.362, 8.079], [10.41, 7.138, 12.8], [3.713, 0.178, 13.619], [4.324, 3.213, 6.19], [1.137, 1.319, 6.006], [6.629, 0.207, 6.208], [0.399, 10.289, 8.16], [4.559, 6.758, 7.52], [1.453, 5.412, 8.748], [1.328, 1.281, 14.373], [2.836, 3.386, 5.548], [2.194, 7.564, 6.736], [0.406, 8.466, 10.422], [7.838, 1.337, 8.326], [1.661, 3.821, 9.211], [9.885, 6.116, 10.33], [4.456, 1.588, 6.319], [8.698, 9.136, 9.199], [4.509, 4.492, 12.275], [9.962, 7.983, 14.153], [5.439, 5.252, 9.665], [4.689, 9.594, 9.473], [4.075, 10.152, 10.874], [8.999, 4.117, 15.328], [0.028, 6.51, 5.588], [0.549, 7.483, 15.334], [10.154, 7.907, 7.741], [9.911, 7.429, 11.283], [5.563, 3.87, 5.314], [4.366, 4.037, 7.613], [2.871, 1.553, 14.031], [4.326, 9.26, 6.368], [7.028, 4.199, 6.016], [10.326, 5.222, 9.052], [8.385, 8.031, 11.409], [3.38, 8.829, 8.732], [7.637, 2.713, 6.224], [7.512, 6.63, 9.456], [6.039, 10.433, 12.631], [1.472, 2.885, 6.285], [2.061, 4.885, 12.913], [7.188, 5.187, 11.723], [4.938, 7.81, 14.22], [0.607, 7.782, 6.418], [3.007, 3.918, 12.055], [0.201, 0.11, 6.539], [7.608, 8.189, 9.946], [6.294, 1.8, 10.532], [2.979, 2.42, 12.683], [9.893, 4.89, 14.307], [6.072, 8.768, 9.895], [1.792, 2.91, 7.876], [9.182, 0.542, 6.227], [7.016, 5.21, 10.113], [7.661, 2.194, 9.708], [9.522, 5.233, 7.637], [8.64, 1.749, 10.992], [2.664, 3.687, 10.458], [10.381, 8.952, 8.973], [7.81, 1.194, 6.724], [5.103, 0.162, 6.76], [3.623, 8.076, 7.307], [7.702, 3.832, 9.526], [0.057, 3.689, 9.626], [5.194, 0.178, 8.368], [0.514, 9.245, 5.704], [6.644, 5.122, 7.311], [0.252, 3.848, 5.812], [9.777, 5.136, 6.05], [4.5, 9.918, 12.409], [3.653, 2.195, 15.312], [8.309, 4.967, 5.328], [9.054, 1.765, 18.256], [5.402, 8.372, 20.861], [5.403, 5.653, 20.677], [1.905, 6.907, 22.258], [1.904, 5.654, 20.677], [7.389, 4.422, 18.971], [8.768, 5.979, 18.511], [5.4, 1.652, 22.25], [7.016, 9.913, 19.086], [3.65, 0.359, 22.615], [6.103, 2.111, 17.231], [7.151, 9.49, 21.147], [0.152, 4.245, 21.164], [1.899, 3.127, 20.868], [10.02, 0.641, 14.793], [7.148, 2.799, 22.684], [8.898, 1.652, 22.253], [8.901, 3.13, 20.872], [10.04, 10.13, 16.497], [3.39, 3.163, 17.142], [2.079, 9.688, 16.97], [7.15, 8.054, 22.68], [1.895, 0.403, 20.663], [8.905, 5.658, 20.683], [8.898, 0.405, 20.664], [1.903, 8.374, 20.86], [9.618, 2.615, 15.617], [0.149, 2.798, 22.686], [5.4, 0.401, 20.663], [3.755, 9.651, 18.979], [3.651, 4.242, 21.157], [2.124, 0.393, 18.578], [0.174, 4.339, 19.046], [6.126, 4.706, 13.271], [3.653, 8.055, 22.679], [1.876, 5.583, 18.556], [6.569, 4.177, 17.137], [10.341, 2.994, 17.592], [10.225, 9.499, 13.743], [7.278, 6.184, 17.13], [5.402, 6.906, 22.259], [5.964, 8.903, 14.866], [8.818, 8.138, 17.749], [3.35, 4.317, 18.933], [7.148, 0.357, 22.62], [3.655, 5.61, 22.632], [5.476, 7.933, 17.448], [3.642, 7.777, 15.238], [1.516, 1.976, 17.484], [3.652, 9.49, 21.143], [9.232, 4.652, 16.901], [5.67, 6.392, 14.231], [7.152, 5.611, 22.637], [2.489, 7.329, 17.725], [8.902, 8.376, 20.869], [0.27, 9.732, 18.951], [8.794, 10.33, 18.278], [5.402, 3.126, 20.865], [0.16, 5.611, 22.64], [1.898, 1.652, 22.251], [4.763, 4.518, 16.647], [5.418, 0.572, 18.465], [7.289, 8.08, 16.32], [4.663, 10.355, 16.707], [0.153, 9.492, 21.145], [0.147, 0.357, 22.62], [8.904, 6.909, 22.265], [0.512, 8.381, 17.241], [7.151, 4.244, 21.162], [1.778, 4.54, 16.682], [3.649, 2.8, 22.68], [0.156, 8.055, 22.679], [6.296, 2.64, 13.286], [8.52, 7.701, 14.794], [7.45, 10.177, 16.6], [7.194, 1.404, 12.263], [8.191, 0.933, 13.894], [1.316, 5.509, 14.679], [3.733, 1.716, 18.592], [6.102, 0.609, 15.257], [0.165, 6.751, 18.424], [3.853, 8.549, 16.998], [4.456, 8.333, 12.761], [7.381, 4.14, 15.148]]}, "structure_after_r2SCAN": {"cell_angstrom": [10.5, 10.5, 28.0], "elements": "Si O O Si O O O O O O O O O O Si O O O O Si O Si O Si O O O Si O O Si O Si Si O O O O O Si O O Si Si Si Si Si O O O O O O Si Si O O O Si Si Si Si O O O O O O Si Si O O O O O Hf O O Hf Hf O O O Hf Hf O Hf O Hf O O Hf O O O O O O O O O O Hf Hf O Hf O Hf Hf Hf O O Hf O O O O O O O O Hf O O O O O O Hf O O Hf O Hf Hf O Hf O Hf Hf Hf O O O O O O Nb O Lu O Lu O Nb O O", "tags": "011000001100101101111111010100100110011011101011111001101100001100000110122221121212221222111222221221211121111121112211121121211222111122212122111111111111", "positions_angstrom": [[5.218, 5.362, 8.079], [10.407, 7.116, 12.727], [3.908, 0.174, 13.528], [4.324, 3.213, 6.19], [1.137, 1.319, 6.006], [6.629, 0.207, 6.208], [0.399, 10.289, 8.16], [4.559, 6.758, 7.52], [1.452, 5.412, 8.727], [1.443, 1.011, 14.219], [2.836, 3.386, 5.548], [2.194, 7.564, 6.736], [0.418, 8.464, 10.408], [7.838, 1.337, 8.326], [1.662, 3.824, 9.184], [9.873, 6.115, 10.284], [4.456, 1.588, 6.319], [8.698, 9.133, 9.188], [4.573, 4.309, 12.126], [9.777, 7.948, 14.011], [5.459, 5.245, 9.658], [4.696, 9.582, 9.444], [4.118, 10.179, 10.837], [9.117, 4.145, 15.075], [0.028, 6.51, 5.588], [0.346, 7.528, 15.21], [10.154, 7.907, 7.741], [9.907, 7.422, 11.227], [5.563, 3.87, 5.314], [4.366, 4.037, 7.613], [2.927, 1.476, 13.881], [4.326, 9.26, 6.368], [7.028, 4.199, 6.016], [10.331, 5.212, 9.037], [8.377, 8.005, 11.375], [3.38, 8.829, 8.732], [7.637, 2.713, 6.224], [7.512, 6.623, 9.424], [6.183, 10.18, 12.532], [1.472, 2.885, 6.285], [2.164, 4.9, 12.756], [7.251, 5.079, 11.668], [4.679, 7.531, 14.006], [0.607, 7.782, 6.418], [3.046, 3.851, 11.94], [0.201, 0.11, 6.539], [7.607, 8.173, 9.916], [6.285, 1.891, 10.5], [2.895, 2.357, 12.55], [10.047, 4.965, 14.144], [6.072, 8.749, 9.857], [1.792, 2.91, 7.876], [9.182, 0.542, 6.227], [7.044, 5.19, 10.064], [7.675, 2.221, 9.678], [9.522, 5.233, 7.637], [8.63, 1.705, 10.932], [2.721, 3.646, 10.354], [10.381, 8.952, 8.973], [7.81, 1.194, 6.724], [5.103, 0.162, 6.76], [3.623, 8.076, 7.307], [7.747, 3.843, 9.444], [0.071, 3.691, 9.626], [5.194, 0.178, 8.368], [0.514, 9.245, 5.704], [6.644, 5.122, 7.311], [0.252, 3.848, 5.812], [9.777, 5.136, 6.05], [4.598, 9.812, 12.324], [3.69, 2.163, 15.14], [8.309, 4.967, 5.328], [8.984, 1.764, 17.944], [5.371, 8.368, 20.591], [5.372, 5.649, 20.407], [1.874, 6.903, 21.989], [1.874, 5.65, 20.407], [7.383, 4.388, 18.717], [8.747, 5.987, 18.27], [5.369, 1.648, 21.98], [6.976, 9.891, 18.8], [3.619, 0.355, 22.345], [6.115, 2.04, 16.963], [7.12, 9.486, 20.877], [0.122, 4.241, 20.894], [1.868, 3.123, 20.598], [10.068, 0.625, 14.58], [7.118, 2.795, 22.414], [8.868, 1.648, 21.983], [8.871, 3.126, 20.602], [10.006, 10.13, 16.27], [3.373, 3.215, 16.938], [2.086, 9.658, 16.71], [7.12, 8.05, 22.411], [1.864, 0.399, 20.394], [8.875, 5.654, 20.413], [8.868, 0.401, 20.394], [1.873, 8.37, 20.59], [9.751, 2.646, 15.356], [0.119, 2.794, 22.416], [5.369, 0.397, 20.393], [3.721, 9.669, 18.731], [3.621, 4.238, 20.887], [2.111, 0.389, 18.31], [0.156, 4.344, 18.78], [6.153, 4.523, 13.155], [3.623, 8.051, 22.41], [1.849, 5.623, 18.299], [6.648, 4.102, 16.875], [10.317, 2.979, 17.357], [9.982, 9.462, 13.558], [7.215, 6.145, 16.907], [5.372, 6.902, 21.99], [5.458, 8.66, 14.914], [8.745, 8.108, 17.501], [3.342, 4.36, 18.678], [7.118, 0.353, 22.35], [3.624, 5.606, 22.362], [5.306, 7.858, 17.36], [3.322, 7.369, 14.915], [1.498, 1.987, 17.25], [3.622, 9.486, 20.873], [9.213, 4.647, 16.669], [5.561, 6.216, 13.986], [7.122, 5.607, 22.367], [2.443, 7.332, 17.41], [8.872, 8.372, 20.599], [0.23, 9.759, 18.689], [8.738, 10.323, 17.974], [5.372, 3.122, 20.595], [0.129, 5.607, 22.37], [1.868, 1.648, 21.982], [4.842, 4.436, 16.376], [5.352, 0.544, 18.263], [7.146, 8.031, 16.139], [4.585, 10.364, 16.502], [0.123, 9.488, 20.875], [0.116, 0.353, 22.35], [8.874, 6.905, 21.995], [0.499, 8.382, 17.055], [7.121, 4.24, 20.892], [1.807, 4.58, 16.449], [3.619, 2.796, 22.411], [0.126, 8.051, 22.409], [6.129, 2.41, 13.289], [8.298, 7.638, 14.56], [7.366, 10.101, 16.272], [7.163, 1.301, 12.173], [8.303, 1.075, 13.671], [1.487, 5.724, 14.489], [3.71, 1.741, 18.352], [5.936, 0.739, 15.097], [0.135, 6.782, 18.26], [3.852, 8.528, 16.58], [4.367, 8.228, 12.576], [7.494, 4.091, 14.871]]}, "run_times": ["melt and quench of 2 cells with the learned potential PET-MAD, 64 runs (156 atoms): 2,317 to 8,830 s each on 4 vCPUs (AMD EPYC, Intel Xeon).", "r²SCAN relaxation, 128 runs (156 atoms): 82 to 700 s each on 16 vCPUs (AMD EPYC, Intel Xeon).", "HSE06 single point, 4 runs (156 atoms): 394 to 645 s each on 16 vCPUs (AMD EPYC, Intel Xeon)."]}